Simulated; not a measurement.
{"series": "adsorption of a growth species, as the crystal changes (reaction: GaCH₃(g) → GaCH₃*; face: (11-20); cover: none)", "what_changes": "the crystal", "about": "These values are gathered from the members' own records, and the series may have further members that aren't given here. A pair of members is compared in the methods that have both. The methods disagree on it if two put it in opposite orders, each by more than any stated margin, and it's otherwise too close to tell if one is within that margin. Signs are counted likewise. A percentage is null where the mean size is within the margin. Agreement between methods doesn't show that they're right.", "quantities": [{"quantity": "the adsorption energy, in eV", "methods_and_checks": ["Plane-wave PAW DFT on slabs in the DFT code, with no zero-point terms. A learned potential proposed the structures, r²SCAN+rVV10 converged them, and any other method is a single point on those. This sort of step hasn't been checked against measurements. Where 17 of our saddles' energies from the gas were set against experiments, mostly for small molecules on silicon and metals, r²SCAN+rVV10 was off by 0.38 eV on average (70% of their mean size), and too low in 16. On the same structures the error was 0.30 eV (55%) in rev-vdW-DF2, 0.28 eV (51%) in RPBE. RPBE has no dispersion term, so can put a state that dispersion binds, as it does a large adsorbed molecule, far too high. The methods' agreement is therefore also counted without it."], "members": [{"member": "GaN", "r²SCAN+rVV10": -2.41, "HSE06-D3(BJ)": -2.38, "rev-vdW-DF2": -2.04, "RPBE": -1.32, "ωB97M-V": -2.19}, {"member": "InN", "r²SCAN+rVV10": -2.76, "HSE06-D3(BJ)": -2.72, "rev-vdW-DF2": -2.31, "RPBE": -1.62}], "agreement": {"margin": 0.03, "all methods but RPBE": {"on_each_member's_sign": {"agree": 2, "disagree": 0}, "on_each_pair's_order": {"agree": 1, "disagree": 0}}, "all methods": {"on_each_member's_sign": {"agree": 2, "disagree": 0}, "on_each_pair's_order": {"agree": 1, "disagree": 0}}, "HSE06-D3(BJ) against r²SCAN+rVV10": {"on_each_member's_sign": {"agree": 2, "disagree": 0}, "on_each_pair's_order": {"agree": 1, "disagree": 0}, "mean_difference": 0.035, "mean_absolute_difference_as_percent_of_the_mean_size": 1.4, "mean_absolute_difference_in_changes_between_members_as_percent_of_their_mean_size": 2.9}, "rev-vdW-DF2 against r²SCAN+rVV10": {"on_each_member's_sign": {"agree": 2, "disagree": 0}, "on_each_pair's_order": {"agree": 1, "disagree": 0}, "mean_difference": 0.41, "mean_absolute_difference_as_percent_of_the_mean_size": 15.9, "mean_absolute_difference_in_changes_between_members_as_percent_of_their_mean_size": 22.9}, "RPBE against r²SCAN+rVV10": {"on_each_member's_sign": {"agree": 2, "disagree": 0}, "on_each_pair's_order": {"agree": 1, "disagree": 0}, "mean_difference": 1.11, "mean_absolute_difference_as_percent_of_the_mean_size": 43.1, "mean_absolute_difference_in_changes_between_members_as_percent_of_their_mean_size": 14.3}}}]}